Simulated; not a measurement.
{"formula": "LiHgNpO5", "space_group": "C2/c", "property": "effective masses", "method": {"name": "r²SCAN without spin–orbit coupling or phonons, as the bare bands' conductivity masses, averaged over each edge's carriers at 300 K", "program": "The DFT code and BoltzTraP2 26.3.1"}, "notes": ["A carrier's mass is the harmonic mean over directions.", "The distance to the next band is the least at one k-point, among the states within 0.1 eV of the edge.", "Values are capped at 50 mₑ. A heavier mass is only rough, and the interpolation's noise can make it far too light.", "In reality an actinide's 5f bands are much changed by spin–orbit coupling and by correlation, which are left out, so the figures for any edge that is made of them are only a rough guide.", "Coordinates of k are in the reciprocal axes of the conventional cell.", "The remaining notes are on the crystal's structure and ground state.", "Where empty 5f levels set the gap, that in r²SCAN can be far narrower than a hybrid functional's, and we haven't tested it against measurement.", "With spin–orbit coupling a gap in r²SCAN is usually too narrow, so it needn't be nearer the real one than the gap without."], "caution": "Some of these results are doubtful; see the notes after them.", "values": {"electron_mass_mₑ": "over 50", "electron_masses_by_direction_mₑ": {"at 11° from the normal to the ab plane": "over 50", "at 11° from a": "over 50", "along b": "over 50"}, "electron_density_of_states_mass_mₑ": "over 50", "conduction_bottom_at": "zone-boundary point k = (0.5, 0.5, −0.5)", "distance_to_the_next_conduction_band_eV": 0.0, "hole_mass_mₑ": 3.1, "hole_masses_by_direction_mₑ": {"along b": 1.7, "at 19° from [101]": 4.3, "at 8° from [10−1]": 7.1}, "hole_density_of_states_mass_mₑ": 5.4, "effective_density_of_valence_states_at_300_K_per_cm3": 3.1e+20, "valence_top_at": "zone-boundary point k = (0, 1, 0)", "distance_to_the_next_valence_band_eV": 0.01}, "structure": {"cell": {"a": 6.449, "b": 10.279, "c": 7.726, "beta": 112}, "sites": [["Li", "4e", 0, 0.0372, 0.25], ["Hg", "4e", 0, 0.4315, 0.25], ["Np", "4c", 0.25, 0.25, 0], ["O", "4e", 0, 0.6835, 0.25], ["O", "8f", 0.0416, 0.1669, 0.0672], ["O", "8f", 0.2312, 0.4285, 0.1346]], "relaxed_in": "r²SCAN", "starting_structure": "a calculated one from the Alexandria database"}, "ground_state": {"method": "r²SCAN", "program": "dft", "energy_above_hull_meV_per_atom": 34, "magnetic_order": "none"}, "notes_on_the_results": {"notes": ["Electrons, whose edge lies at the zone-boundary point k = (0.5, 0.5, −0.5): 260 mₑ at 11° from the normal to the ab plane, 290 at 11° from a and 1400 along b, with a harmonic mean of 380. Their density-of-states mass, with all bands and valleys, is 50 mₑ. At the edge's own wavevector, the next band lies 0.03 eV higher. Among the states within 0.1 eV of the edge, that vertical distance falls to zero.", "HSE06 puts the conduction bottom at zone-boundary point k = (0, 1, 0), so the electrons' masses may differ from these.", "The gap of these bands, 1.20 eV, is well under HSE06's with spin–orbit coupling, 2.28, so their edges may be other states than the real ones, or have other shapes."], "on_the_method": {"known_error": "We have no test on bands as narrow as its electrons' and holes', whose masses depend strongly on the functional, and whose real carriers often hop as small polarons."}}, "run_times": {"this_property": ["r²SCAN single point with band energies, 5 runs (16 atoms, 45 k-points): from 7 s (bands at 70 k-points) to 30 s (bands at 298 k-points) on 16 vCPUs, summing to 95 s.", "r²SCAN single point with band energies, 2 runs (16 atoms, 45 k-points): 19 s (bands at 1 k-point) and 23 s (bands at 19 k-points) on 4 vCPUs (Intel Xeon).", "BoltzTraP2, band interpolation and Boltzmann transport (16 atoms, 8 bands, 613 irreducible k-points): 35 s on 4 vCPUs (AMD EPYC).", "Together these used 30 vCPU-minutes."]}}